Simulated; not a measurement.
{"formula": "Ba2MgAg4Sn3", "space_group": "P-4m2", "property": "optical response and colour of a metal", "method": {"name": "r²SCAN", "program": "dft", "known_error": "In our tests on 21 metals, its reflectance near 633 nm missed the measured one by 4 percentage points in the median, but by 19 to 28 in copper, TiN and AuAl₂, and in an earlier test by 38 in VN."}, "notes": ["The spectrum is that of independent particles, without local fields or spin–orbit coupling. The free electrons' damping isn't calculated, but taken as 0.1 eV. The transitions between bands are smeared by 0.1 eV, and their lifetimes, which would smooth peaks and dips, are left out.", "A reflectance is a flat surface's at normal incidence, and the colour is that of its mirror reflection in daylight. They and ε are means over polarisations. The film is free-standing and has that mean ε, and the sunlight is AM1.5G. The sphere is far smaller than the wavelength, and a value for a range is a mean over photon energy. The dip is the lowest clear local minimum from 390 to 750 nm, and its place is only rough.", "r²SCAN puts the filled d bands of Ag too high, so any transitions from them begin too low, in a true metal by some tenths of an eV.", "The lowest plasmon is taken as the first energy at which ε₁ rises through zero with an ε₂ under 2, or under 5 if that zero is sharp. The strongest peak of energy loss can lie far higher. Over 8 eV ε₁ often grazes zero, so the plasmon can be many eV wide, and another zero could have counted. Its energy hasn't been tested against measurement."], "values": {"unscreened_plasma_energy_of_free_electrons_eV": 3.88, "least_unscreened_plasma_energy_over_polarisations_eV": 3.21, "polarisation_of_plasmon_and_onset": "across c", "lowest_plasmon_eV": 10.49, "interband_onset_eV": null, "reflectance_percent": {"450 nm": 44, "550 nm": 51, "633 nm": 57, "650 nm": 58}, "permittivity_at_633_nm": {"ε1": -4.7, "ε2": 13}, "dip_in_reflectance": {"wavelength_nm": 410, "reflectance_percent": 40}, "interband_ε2": {"0.5 eV": 57, "0.75 eV": 35, "1 eV": 25, "1.25 eV": 20, "1.5 eV": 18, "2 eV": 12, "3 eV": 9.0, "5 eV": 5.6}, "plasmonic_quality_−ε1/ε2_at_633_nm": 0.36, "colour_CIELAB": {"L*": 76, "a*": 3, "b*": 8, "C*": 8}, "sunlight_absorbed_by_an_opaque_piece_percent": 43, "daylight_through_a_10_nm_film_percent": 37, "width_of_hyperbolic_range_eV": 0.0, "absorption_of_a_small_sphere_in_water_um2_per_um3": {"400 to 700 nm": 24, "700 to 1350 nm": 6.8}, "mean_interband_ε2_from_800_to_2500_nm": 29}, "structure": {"cell": {"a": 4.816, "c": 11.458}, "sites": [["Ba", "2g", 0, 0.5, 0.2601], ["Mg", "1a", 0, 0, 0], ["Ag", "1c", 0.5, 0.5, 0.5], ["Ag", "1d", 0, 0, 0.5], ["Ag", "2g", 0, 0.5, 0.8719], ["Sn", "1b", 0.5, 0.5, 0], ["Sn", "2g", 0, 0.5, 0.6288]], "relaxed_in": "r²SCAN", "starting_structure": "a calculated one from the Alexandria database"}, "ground_state": {"method": "r²SCAN", "program": "dft", "energy_above_hull_meV_per_atom": 51, "magnetic_order": "none"}, "notes_on_the_results": {"notes": ["The free electrons' plasma energy is 3.88 eV (4.2 across c and 3.2 along c). The plasmon is given for light polarised across c, where the crystal conducts best. That polarisation's ε₁ first rises through zero at 3.00 eV, but with an ε₂ of 9.5 that is too damped to count as a plasmon. The lowest zero that is sharp, or has little loss, is the plasmon at 10.49 eV.", "For light polarised across c, the ε₂ of the transitions between bands is already over 1 at 0.3 eV, the lowest energy that is looked at, so no onset is given. A clear window, in which it stays under 1 just above the plasmon, is looked for only where the plasmon lies under 5 eV.", "At 633 nm, by axis, ε is −2.8 + 15i across c and −8.5 + 9.4i along c. Depending on the polarisation, it reflects 53% across c and 65% along c, a contrast of 12 points.", "The absorption of a small sphere of it in water has no strong, clear peak between 0.5 and 5 eV, but rises to 85 μm² per μm³ by 5 eV. The sphere's plasmon needs ε₁ near −3.5 and a small ε₂.", "From 2.70 eV to 3.00 eV, ε₁ is negative for one polarisation and positive for another, and that is the widest of several such stretches. But to count as hyperbolic it has to be larger in size than ε₂ in both, and no such range is 0.05 eV wide. Within that stretch it comes nearest at 2.96 eV, where ε is −0.47 + 9.3i across c and 0.40 + 8.2i along c."]}, "run_times": {"this_property": ["r²SCAN single point with independent-particle optics (10 atoms, 256 k-points, 128-point k-mesh for the optics, 159 bands, k·p interpolation between the k-points): 2.0 min on 4 vCPUs (AMD EPYC)."]}}